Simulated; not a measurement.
{"formula": "TiAgIn2", "space_group": "P4/mmm", "property": "plasma frequency and Fermi velocity", "method": {"name": "r²SCAN", "program": "The DFT code and BoltzTraP2 26.3.1", "known_error": "In our tests on 28 metals, its plasma frequencies missed the measured ones by 13% in the median and were mostly too high, most of all in the magnets Fe and FeSn, at 1.7 and 2.6 times the measured."}, "notes": ["BoltzTraP2 interpolated the bands from 4114 irreducible k-points. The sums over the Fermi surface are at 300 K, without spin–orbit coupling. The plasma frequency is Drude's, unscreened. All electrons are taken to have one mean free path λ, which isn't calculated. Correlations that make electrons heavier are left out.", "These are the figures of the magnetic order that is given, and can change much with that order."], "caution": "The crystal's structure or ground state is in some doubt; see the notes after the results.", "structure": {"cell": {"a": 3.065, "c": 8.239}, "sites": [["Ti", "1a", 0, 0, 0], ["Ag", "1b", 0, 0, 0.5], ["In", "2h", 0.5, 0.5, 0.2462]], "relaxed_in": "r²SCAN", "starting_structure": "a calculated one from the Alexandria database"}, "values": {"plasma_frequency_eV": 3.24, "rms_fermi_velocity_1e5_m_per_s": 4.24, "resistivity_times_mean_free_path_1e-16_ohm_m2": 21.6, "lowest_plasma_frequency_eV": 3.14, "highest_plasma_frequency_eV": 3.29, "resistivity_times_mean_free_path_along_best_axis_1e-16_ohm_m2": 21.0, "resistivity_times_mean_free_path_along_worst_axis_1e-16_ohm_m2": 21.9}, "ground_state": {"method": "r²SCAN", "program": "dft", "energy_above_hull_meV_per_atom": 63, "magnetic_order": "antiferromagnetic", "kind_of_order_is_decided_in_this_method": false}, "notes_on_the_results": {"notes": ["The plasma frequency is 3.29 eV in the ab plane and 3.14 along c, with a root mean square of 3.24. On their own k-mesh, these sums have 0.43 states per eV and atom at the Fermi level.", "The resistivity times λ is 21.9 × 10⁻¹⁶ Ω m² in the ab plane and 21.0 along c, with a harmonic mean of 21.6.", "The remaining notes are on the crystal's structure and ground state.", "The magnetic order is undecided, since the lowest states are too close to rank with confidence. Only some starts reach its moments, and DFT often gives such a metal moments that the real one lacks, so this one's may not be real."]}, "run_times": {"this_property": ["r²SCAN single point with band energies, 14 runs (8 atoms, 1,440 k-points, spin-polarised): from 21 s (bands at 231 k-points) to 70 s (bands at 570 k-points) on 16 vCPUs, summing to 11 min.", "BoltzTraP2, band interpolation and Boltzmann transport, 4 runs (8 atoms): from 6 s (14 bands, 102 irreducible k-points) to 29 s (16 bands, 1,488 irreducible k-points) on 4 vCPUs (AMD EPYC), summing to 55 s.", "BoltzTraP2, band interpolation and Boltzmann transport (8 atoms, 16 bands, 4,114 irreducible k-points): 73 s on 32 vCPUs (AMD EPYC).", "Together these used 3.7 vCPU-hours."]}}